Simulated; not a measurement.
{"formula": "AgBiCr2O8", "space_group": "I-4", "property": "piezoelectric response", "method": {"name": "r²SCAN, from the Berry phases and stresses of strained cells, the Born charges and the vibrations at Γ, at 0 K", "program": "dft", "known_error": "In our tests of r²SCAN on three crystals like wurtzite, d₃₃ was 2 to 20% from the measured one, and a soft crystal's coefficients, or those whose electrons' and atoms' parts largely cancel, can be much further off."}, "notes": ["The values leave out spin–orbit coupling.", "The remaining notes are on the crystal's structure and ground state.", "The gap in r²SCAN is typically 20 to 30% too narrow, by our tests.", "With spin–orbit coupling a gap in r²SCAN is usually too narrow, so it needn't be nearer the real one than the gap without."], "structure": {"cell": {"a": 5.069, "c": 11.626}, "sites": [["Ag", "2a", 0, 0, 0], ["Bi", "2c", 0, 0.5, 0.25], ["Cr", "2b", 0, 0, 0.5], ["Cr", "2d", 0, 0.5, 0.75], ["O", "8g", 0.1232, 0.2398, 0.4201], ["O", "8g", 0.1295, 0.7435, 0.8259]], "relaxed_in": "r²SCAN", "starting_structure": "a measured one from the Crystallography Open Database"}, "values": {"largest_longitudinal_e_C_per_m2": null, "largest_longitudinal_d_pC_per_N": null, "largest_shear_d_pC_per_N": null, "size_of_hydrostatic_d_pC_per_N": null, "largest_longitudinal_g_mV_m_per_N": null, "largest_thickness_coupling_k2_percent": null, "largest_shear_thickness_coupling_k2_percent": null, "largest_clamped_film_e31f_C_per_m2": null, "largest_harvesting_figure_GPa": null, "e_C_per_m2": null, "d_pC_per_N": null}, "ground_state": {"method": "r²SCAN", "program": "dft", "energy_above_hull_meV_per_atom": 0, "magnetic_order": "none"}, "notes_on_the_results": {"notes": ["No reliable coefficients were found. A vibration at Γ is imaginary, at 24i cm⁻¹, so in r²SCAN the crystal would distort, unless zero-point motion or heat holds it. The response to a strain is given only at a minimum. That vibration's kinetic energy is 52% Bi, 29% O and 19% Cr. Moving the atoms along the vibration at 24i cm⁻¹ would lower the space group to C2."]}, "run_times": {"this_property": ["r²SCAN DFPT Γ-point phonons, permittivity and Born charges with their ground state (12 atoms, 128 k-points, 128-point k-mesh for the density and further k-points of its own for the field's response): 30 s on 16 vCPUs (AMD EPYC).", "r²SCAN DFPT Γ-point phonons with their ground state (12 atoms, 432 k-points): 62 s on 16 vCPUs (AMD EPYC).", "Together these used 25 vCPU-minutes."]}}